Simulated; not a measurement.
{"material": "amorphous SiO₂/largely crystalline HfO₂ with an oxide layer of 50% Pa and 50% Ti, at 3.6×10¹⁴ cations/cm²", "family": "thinner and thicker dipole layers between amorphous silica and largely crystalline hafnia", "design": {"dopant": "Pa", "codopant": "Ti", "share": 50, "cations": 4}, "added_cations_1e14_per_cm2": {"Pa": 1.81, "Ti": 1.81}, "method": "Learned potentials made this structure. NEP89 quenched the two films, and PET-MAD relaxed them, and then, with every mass set to 25 u, melted the middle of the stack at 5000 K, held it at 3200 K for 4.5 ps, cooled it to 1400 K in 9 ps and then to 100 K, and relaxed it. r²SCAN at 500 eV (PAW, Γ point, dipole correction) then relaxed it for up to 12 steps, towards 0.12 eV/Å. Atoms tagged 0 stayed where the potentials put them, and those tagged 2 moved as one body. The undoped stacks' and crystalline oxides' values were calculated beforehand in the DFT code, with the same PAW files. A threshold shift is the vacuum step of a blank, which is the same stack with a layer of HfO₂, less this stack's. The blank's layer has as many cations as this one. What HSE06 adds to the blank is taken from a blank with eight. No cell was tested for whether bonds still join the silica to the hafnia.", "check_against_measurements": "At this dose the method failed its check. With La, Al and Y, mean shifts from the blank were 0.165 V off, where predicting no shift gives 0.166, though the three came out in the measured order. From the stack with no layer, which wasn't the check's zero, they were 0.05 V off. The measured values were interpolated or scaled from other doses, and the other elements and quantities are unchecked at this one. No measured shift was compared for Pa. Measured with Ti alone, in other stacks: about +0.25 V for 1 nm of its oxide (Maeng et al., Applied Physics Letters 96, 082905, 2010).", "limits": "There is no silicon channel, gate metal or fixed charge, and the layer was put at the interface by hand. The potentials have no explicit long-range electrostatics. PET-MAD's energies favour large dipoles more than r²SCAN's do, so it probably exaggerates differences between layers. The slab's free faces can set its gap. The melt's height is fixed by an assumed volume for each oxide, which the added thickness mostly repeats.", "note": "This is one small glass. Its step scatters from glass to glass by 0.6 to 1.2 V, depending on the layer, so only the mean of many is a prediction. A state's shares are as the DFT code divides it among the atoms, and another division would give other shares.", "zero_of_the_shifts": "The blank only adds HfO₂ to HfO₂, which should shift nothing, yet its vacuum step lies 0.21 ± 0.05 V from that of the stack with no layer, for an unknown cause. So the zero of these shifts is unsure by about that much, and those from the blank were mostly more negative than the measured ones. This layer's mean shift is negative from the blank and positive from the stack with no layer, so the calculation doesn't show which way it moves a threshold.", "threshold_shift_of_all_cells_V": {"mean": -0.113, "standard_error": 0.058, "cells": 128, "mean_from_the_stack_with_no_layer": 0.1}, "r2SCAN": {"vacuum_step_hafnia_less_silica_eV": -1.646, "slab_gap_eV": 3.361, "highest_filled_state_shares": {"O": 0.93, "Si": 0.0, "Hf": 0.04, "Ti": 0.01, "Pa": 0.01}, "lowest_empty_state_shares": {"O": 0.1, "Si": 0.0, "Hf": 0.0, "Ti": 0.03, "Pa": 0.86}, "threshold_shift_V": -0.345, "largest_force_left_eV_per_angstrom": 0.297, "dopants": {"Pa": {"effective_coordination_number": 5.06, "oxygen_bond_angstrom": 2.135, "share_of_its_oxygens_on_Si": 0.4, "share_of_its_oxygens_on_Hf": 0.5}, "Ti": {"effective_coordination_number": 4.3, "oxygen_bond_angstrom": 1.849, "share_of_its_oxygens_on_Si": 0.11, "share_of_its_oxygens_on_Hf": 1.0}}, "Si_O_Si_bridges": 44, "oxygens_on_one_Si": 8, "O_O_bonds": 0}, "structure_from_the_learned_potentials": {"cell_angstrom": [10.5, 10.5, 28.0], "elements": "O O O Si O O O Si Si Si O O O O Si O O O O O O O O O O Si Si O O O Si Si O Si O O Si O O O Si Si Si O Si O O Si O O O O O O O O Si O Si O O Si Si O Si O Si Si O Si O O O Hf O O Hf O O Hf O O O Hf O O Hf Hf Hf O O Hf Hf O O O Hf Hf O O O O O O O Hf O Hf Hf Hf O O O O O O O Hf O O Hf O O Hf O Hf O O O Hf Hf O Hf O O O O O O O O Hf Hf O O O Ti O O O Pa O Ti Pa O O O", "tags": "1001110110101101100000101001101011100010000010100111001000101100001101112212211111121222211122112122221221111212122211112211211111112121122221211111111111111", "positions_angstrom": [[9.271, 9.476, 12.123], [8.244, 7.063, 5.231], [1.873, 1.411, 7.05], [2.776, 5.126, 11.186], [2.978, 7.216, 13.756], [2.38, 6.37, 10.251], [1.326, 9.439, 7.319], [7.555, 6.444, 11.0], [9.733, 2.483, 9.76], [7.905, 9.722, 8.527], [8.476, 7.44, 13.916], [9.821, 8.393, 6.509], [9.041, 6.898, 11.446], [1.6, 4.687, 12.191], [4.308, 3.884, 6.44], [3.393, 1.083, 11.675], [2.933, 3.847, 10.217], [9.495, 9.501, 8.856], [7.973, 9.884, 5.316], [5.726, 4.216, 5.716], [7.394, 2.097, 5.584], [3.8, 10.243, 7.545], [9.78, 5.599, 15.813], [7.485, 3.846, 7.633], [7.559, 6.024, 9.422], [7.238, 3.66, 6.02], [0.405, 1.994, 6.8], [0.444, 2.733, 10.796], [4.234, 5.332, 11.884], [1.698, 5.361, 7.786], [6.215, 9.274, 11.09], [2.68, 9.256, 8.167], [5.402, 3.198, 12.862], [3.178, 10.075, 11.136], [8.852, 1.293, 10.6], [7.784, 0.582, 7.646], [1.443, 4.853, 6.256], [3.001, 4.612, 5.745], [6.914, 5.218, 11.848], [8.394, 4.509, 5.241], [8.338, 4.94, 8.491], [3.43, 1.327, 7.44], [1.965, 6.646, 8.725], [0.536, 7.417, 8.782], [9.417, 7.899, 12.697], [4.382, 4.26, 8.043], [9.052, 3.956, 9.588], [0.031, 8.687, 7.912], [7.431, 8.528, 7.488], [2.456, 9.804, 9.691], [6.609, 7.738, 11.287], [5.519, 3.592, 10.294], [0.649, 3.451, 6.163], [0.347, 5.81, 5.452], [6.915, 9.805, 9.744], [4.195, 2.248, 6.352], [9.213, 5.822, 5.768], [9.158, 5.789, 7.394], [5.56, 4.338, 11.76], [9.852, 1.128, 5.92], [1.3, 2.254, 13.254], [0.619, 3.378, 12.293], [8.248, 0.815, 6.092], [3.086, 7.684, 8.107], [8.273, 8.459, 6.073], [10.147, 2.132, 8.195], [1.887, 8.372, 13.463], [4.212, 3.372, 9.376], [3.798, 1.894, 8.912], [8.502, 0.393, 11.942], [1.782, 9.341, 14.75], [6.88, 10.387, 12.154], [9.242, 1.052, 20.493], [5.318, 9.888, 21.194], [4.659, 6.061, 18.765], [4.044, 2.746, 22.391], [5.517, 6.209, 20.881], [1.848, 4.352, 17.311], [9.511, 8.003, 20.046], [0.696, 6.053, 17.116], [7.025, 5.06, 17.147], [2.569, 6.754, 16.611], [5.022, 9.492, 18.89], [2.937, 7.771, 22.138], [0.115, 8.028, 16.846], [1.15, 4.422, 20.698], [5.411, 2.675, 20.851], [7.871, 1.009, 22.029], [0.48, 6.418, 20.681], [4.658, 4.188, 16.518], [9.934, 0.298, 16.118], [1.109, 9.852, 16.486], [2.697, 4.424, 22.001], [3.498, 9.726, 22.586], [9.06, 3.934, 20.256], [7.332, 6.723, 19.808], [0.079, 2.62, 20.958], [3.767, 0.741, 18.233], [6.117, 8.157, 21.683], [6.966, 5.996, 22.378], [3.904, 4.329, 20.355], [6.432, 4.394, 20.474], [4.759, 7.949, 16.673], [8.831, 9.53, 21.991], [1.243, 8.366, 21.228], [7.89, 6.153, 15.348], [7.57, 4.041, 14.997], [6.403, 3.094, 16.758], [7.968, 4.945, 18.826], [8.092, 7.63, 21.553], [8.476, 1.271, 13.327], [9.24, 2.678, 22.511], [5.232, 2.808, 18.638], [1.566, 2.754, 22.563], [1.668, 6.18, 22.442], [1.221, 0.763, 21.023], [9.659, 6.022, 18.546], [9.036, 8.248, 18.022], [9.749, 3.798, 13.019], [1.712, 6.725, 19.023], [10.329, 9.859, 20.43], [3.971, 7.799, 20.48], [10.304, 9.984, 18.48], [3.744, 4.238, 18.323], [6.255, 0.066, 22.769], [6.128, 9.368, 17.019], [7.536, 1.621, 15.741], [5.939, 6.218, 14.561], [10.181, 2.794, 16.288], [3.542, 7.738, 18.354], [9.065, 2.861, 14.625], [5.252, 0.758, 16.934], [8.004, 4.322, 21.876], [3.223, 4.065, 14.409], [6.534, 0.947, 20.464], [2.556, 9.571, 18.011], [7.839, 9.965, 18.041], [6.765, 2.761, 22.359], [9.396, 6.055, 21.889], [3.921, 0.949, 20.515], [4.122, 6.037, 22.4], [9.054, 1.179, 17.671], [2.797, 1.145, 22.162], [7.881, 2.851, 18.114], [2.208, 1.177, 16.577], [6.748, 9.563, 15.074], [6.725, 0.576, 14.278], [2.702, 2.446, 18.67], [7.614, 7.632, 16.807], [4.647, 9.385, 11.04], [3.476, 2.29, 13.474], [4.99, 0.961, 14.25], [1.25, 2.594, 17.355], [4.082, 6.076, 15.186], [2.307, 9.277, 12.209], [0.108, 2.161, 18.727], [0.46, 7.704, 13.102]]}, "structure_after_r2SCAN": {"cell_angstrom": [10.5, 10.5, 28.0], "elements": "O O O Si O O O Si Si Si O O O O Si O O O O O O O O O O Si Si O O O Si Si O Si O O Si O O O Si Si Si O Si O O Si O O O O O O O O Si O Si O O Si Si O Si O Si Si O Si O O O Hf O O Hf O O Hf O O O Hf O O Hf Hf Hf O O Hf Hf O O O Hf Hf O O O O O O O Hf O Hf Hf Hf O O O O O O O Hf O O Hf O O Hf O Hf O O O Hf Hf O Hf O O O O O O O O Hf Hf O O O Ti O O O Pa O Ti Pa O O O", "tags": "1001110110101101100000101001101011100010000010100111001000101100001101112212211111121222211122112122221221111212122211112211211111112121122221211111111111111", "positions_angstrom": [[9.288, 9.42, 12.165], [8.244, 7.063, 5.231], [1.873, 1.411, 7.05], [2.84, 5.158, 11.176], [3.016, 7.066, 13.631], [2.417, 6.373, 10.226], [1.326, 9.439, 7.319], [7.6, 6.434, 10.975], [9.75, 2.486, 9.756], [7.905, 9.722, 8.527], [8.534, 7.281, 13.896], [9.821, 8.393, 6.509], [9.096, 6.863, 11.396], [1.593, 4.778, 12.112], [4.308, 3.884, 6.44], [3.514, 0.979, 11.776], [3.019, 3.82, 10.286], [9.495, 9.501, 8.856], [7.973, 9.884, 5.316], [5.726, 4.216, 5.716], [7.394, 2.097, 5.584], [3.8, 10.243, 7.545], [9.673, 4.967, 15.567], [7.485, 3.846, 7.633], [7.555, 6.039, 9.399], [7.238, 3.66, 6.02], [0.405, 1.994, 6.8], [0.512, 2.751, 10.725], [4.341, 5.43, 11.753], [1.698, 5.361, 7.786], [6.268, 9.259, 11.11], [2.68, 9.256, 8.167], [5.312, 3.185, 12.663], [3.231, 10.007, 11.145], [8.913, 1.282, 10.632], [7.784, 0.582, 7.646], [1.443, 4.853, 6.256], [3.001, 4.612, 5.745], [6.991, 5.183, 11.815], [8.394, 4.509, 5.241], [8.338, 4.94, 8.491], [3.43, 1.327, 7.44], [1.965, 6.646, 8.725], [0.536, 7.417, 8.782], [9.447, 7.822, 12.68], [4.382, 4.26, 8.043], [9.054, 3.957, 9.592], [0.031, 8.687, 7.912], [7.431, 8.528, 7.488], [2.497, 9.81, 9.702], [6.684, 7.733, 11.326], [5.616, 3.623, 10.181], [0.649, 3.451, 6.163], [0.347, 5.81, 5.452], [6.929, 9.802, 9.755], [4.195, 2.248, 6.352], [9.213, 5.822, 5.768], [9.158, 5.789, 7.394], [5.605, 4.373, 11.638], [9.852, 1.128, 5.92], [1.491, 2.323, 13.131], [0.704, 3.414, 12.204], [8.248, 0.815, 6.092], [3.086, 7.684, 8.107], [8.273, 8.459, 6.073], [10.147, 2.132, 8.195], [1.929, 8.234, 13.396], [4.25, 3.363, 9.364], [3.798, 1.894, 8.912], [8.573, 0.374, 11.974], [1.848, 9.12, 14.736], [6.929, 10.389, 12.166], [9.077, 0.686, 20.373], [5.153, 9.523, 21.074], [4.534, 5.694, 18.651], [3.879, 2.38, 22.271], [5.352, 5.843, 20.761], [1.721, 3.976, 17.208], [9.349, 7.63, 19.906], [0.563, 5.642, 16.964], [6.866, 4.806, 16.97], [2.454, 6.371, 16.489], [4.887, 9.1, 18.808], [2.773, 7.406, 22.017], [-0.013, 7.592, 16.662], [0.985, 4.056, 20.578], [5.246, 2.31, 20.731], [7.707, 0.643, 21.909], [0.315, 6.052, 20.561], [4.483, 3.905, 16.324], [9.779, -0.199, 16.038], [0.975, 9.461, 16.428], [2.533, 4.059, 21.88], [3.334, 9.361, 22.466], [8.906, 3.61, 20.135], [7.172, 6.36, 19.696], [-0.086, 2.254, 20.838], [3.58, 0.327, 18.178], [5.952, 7.792, 21.562], [6.801, 5.631, 22.258], [3.739, 3.963, 20.235], [6.267, 4.029, 20.354], [4.636, 7.605, 16.584], [8.667, 9.164, 21.871], [1.078, 8.001, 21.108], [7.765, 5.919, 15.192], [7.401, 3.764, 14.825], [6.266, 2.838, 16.484], [7.78, 4.577, 18.67], [7.928, 7.265, 21.432], [8.581, 1.239, 13.36], [9.075, 2.313, 22.39], [5.128, 2.503, 18.458], [1.402, 2.389, 22.443], [1.503, 5.814, 22.322], [1.057, 0.397, 20.902], [9.459, 5.671, 18.292], [8.93, 7.911, 17.871], [9.817, 3.737, 12.932], [1.525, 6.334, 18.87], [10.164, 9.493, 20.309], [3.806, 7.433, 20.359], [10.191, 9.585, 18.368], [3.654, 3.872, 18.188], [6.09, -0.3, 22.648], [5.994, 9.065, 16.921], [7.656, 1.345, 15.79], [5.93, 6.05, 14.416], [10.174, 2.316, 16.209], [3.387, 7.355, 18.268], [9.16, 2.977, 14.623], [5.002, 0.318, 16.858], [7.839, 3.957, 21.756], [3.223, 4.123, 14.109], [6.37, 0.582, 20.344], [2.387, 9.144, 17.994], [7.706, 9.631, 17.924], [6.6, 2.396, 22.239], [9.231, 5.689, 21.768], [3.756, 0.584, 20.395], [3.958, 5.671, 22.28], [8.916, 0.864, 17.511], [2.632, 0.779, 22.042], [7.752, 2.597, 17.924], [2.062, 0.758, 16.618], [6.5, 9.471, 14.963], [6.86, 0.535, 14.316], [2.602, 2.102, 18.635], [7.506, 7.36, 16.622], [4.692, 9.311, 11.056], [3.596, 2.256, 13.5], [5.38, 1.549, 14.635], [1.158, 2.211, 17.372], [4.05, 5.918, 15.101], [2.334, 9.197, 12.182], [-0.054, 1.816, 18.672], [0.489, 7.599, 13.052]]}, "run_times": ["melt and quench of 2 cells with the learned potential PET-MAD, 64 runs (157 atoms): 2,881 to 5,072 s each on 4 vCPUs (AMD EPYC, Intel Xeon).", "r²SCAN relaxation, 128 runs (157 atoms): 194 to 1,286 s each on 16 vCPUs (AMD EPYC, Intel Xeon).", "HSE06 single point, 4 runs (157 atoms): 409 to 692 s each on 16 vCPUs (AMD EPYC)."]}